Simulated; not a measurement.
{"formula": "TlCu2F8", "space_group": "I422", "property": "band gap", "method": {"name": "HSE06, without phonons or spin–orbit coupling", "program": "The DFT code, with its own PAW data", "known_error": "In our tests on 44 magnetic insulators of 3d metals, HSE06 missed the measured gap, mostly an edge of absorption, by 0.7 eV on average, and was usually too wide."}, "notes": ["Spin–orbit coupling, which is left out, may narrow or close this gap.", "In our tests on 202 insulators with thallium, it took 0.15 eV off the gap in the median, and up to 1.0.", "HSE06 can hold up moments and open a false gap in a compound of more than divalent copper that is really a metal.", "HSE06 with spin–orbit coupling isn't set up here for magnets.", "The remaining notes are on the crystal's structure and ground state.", "Without a U, r²SCAN can turn an insulating oxide or halide with moments into a metal.", "r²SCAN can give a metal moments that are too large, or that the real one lacks, and can choose the wrong order."], "structure": {"cell": {"a": 5.318, "c": 9.989}, "sites": [["Tl", "2a", 0, 0, 0], ["Cu", "4d", 0, 0.5, 0.25], ["F", "16k", 0.1641, 0.3156, 0.8756]], "relaxed_in": "r²SCAN", "starting_structure": "a calculated one from the Alexandria database"}, "values": {"band_gap_eV": 0.32, "gap_type": null, "least_direct_gap_eV": null, "band_gap_with_spin_orbit_eV": null, "sizes_of_the_largest_moments_within_atomic_spheres_μB": {"Cu": 0.81}}, "ground_state": {"method": "r²SCAN", "program": "dft", "energy_above_hull_meV_per_atom": 82, "band_gap_eV": 0.0, "band_gap_with_spin_orbit_eV": 0.0, "magnetic_order": "ferromagnetic"}, "notes_on_the_results": {"notes": ["By itself the majority spin has a gap of 0.32 eV, and the minority spin one of 1.36.", "The band edges were sought over the whole zone, but the least direct gap wasn't.", "HSE06's state is the lowest that the DFT code found in a search among other orbitals, spin states and valences, in the ground state's cell and magnetic order.", "It lies 3.2 meV per atom below the state that HSE06 reaches without a search, which has no gap.", "Atoms of Cu whose moments are alike in size in r²SCAN, at about 0.39 μB, have from 0.01 to 0.81 μB in it.", "Its electrons have less symmetry than the structure, which wasn't relaxed in that state.", "A distortion would probably widen the gap.", "The search can miss a lower state, and doesn't try orders of the charges or orbitals that need a larger cell.", "The gap is from a k-mesh of 125 points, and changes by under 1% on one of 343.", "The remaining notes are on the crystal's structure and ground state.", "The ground state's Fermi level lies about 0.2 eV above a gap of about 0.5 eV, with 1 electron between them for every 11 atoms, and about 0.3 eV below a gap of about 0.7 eV, with 1 hole between them for every 11 atoms."]}, "run_times": {"this_property": ["HSE06 single point (11 atoms, 5×5×5 k-mesh, spin-polarised): 36 s on 16 vCPUs (Intel Xeon).", "HSE06 search for a lower state of the electrons (11 atoms, 5×5×5 k-mesh, spin-polarised): 12 min on 16 vCPUs (Intel Xeon).", "HSE06 single point with a search for the band edges (11 atoms, 5×5×5 k-mesh, spin-polarised): 49 s on 16 vCPUs (Intel Xeon).", "HSE06 single point with a search for the band edges, on a denser k-mesh (11 atoms, 7×7×7 k-mesh, spin-polarised): 2.0 min on 16 vCPUs (Intel Xeon).", "Together these used 4.1 vCPU-hours."]}}